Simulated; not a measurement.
{"formula": "Sr4Ta2O9", "space_group": "P6_3/m", "property": "dielectric response", "method": {"name": "r²SCAN perturbation theory, at 0 K", "program": "dft", "known_error": "In our tests against measurements, in r²SCAN, electronic permittivities under 5, in transition metals' compounds, were typically 10% off (4 crystals), and static ones under 20 were 4% off (85, mostly measured at room temperature)."}, "notes": ["The indices and the reflectance, at normal incidence, hold well below the gap and above the vibrations, and the polarisability is by Clausius and Mossotti's relation. A single permittivity is a mean over directions, and the single index and the reflectance follow from the mean electronic permittivity. The principal indices are listed lowest first, and the birefringence is their spread.", "Tensors have x along a and y in the plane of a and b, and a Born tensor is that of the atom at its site's listed position, with a row for each direction of the field. An element's sites are numbered in the structure's order.", "The listed frequencies are harmonic, at Γ and transverse, with each degenerate set given once. Stability away from Γ wasn't calculated.", "The values leave out spin–orbit coupling.", "The remaining notes are on the crystal's structure and ground state.", "In a wide-gap oxide of Ti, V, Nb, Ta, Mo or W, the gap in r²SCAN is typically 0 to 15% below the measured edge of absorption, by our tests."], "structure": {"cell": {"a": 5.886, "c": 15.69}, "sites": [["Sr", "2a", 0, 0, 0.25], ["Sr", "2b", 0, 0, 0], ["Sr", "4f", "1/3", "2/3", 0.1374], ["Ta", "4f", "1/3", "2/3", 0.6548], ["O", "6h", 0.4496, 0.04, 0.25], ["O", "12i", 0.0823, 0.3505, 0.6029]], "relaxed_in": "r²SCAN", "starting_structure": "a calculated one from the Materials Project"}, "values": {"static_permittivity": 18.4, "electronic_permittivity": 3.43, "ionic_permittivity": 14.9, "refractive_index": 1.85, "principal_refractive_indices": [1.788, 1.885, 1.885], "birefringence": 0.097, "reflectance_below_the_gap": 0.089, "electronic_polarisability_Å3_per_formula_unit": 25.2, "static_permittivity_tensor": [[15.4, 0, 0], [0, 15.4, 0], [0, 0, 24.3]], "electronic_permittivity_tensor": [[3.55, 0, 0], [0, 3.55, 0], [0, 0, 3.2]], "born_charges_e": [{"site": "Sr1", "mean": 2.43, "tensor": [[2.79, 0.01, 0], [-0.01, 2.79, 0], [0, 0, 1.71]]}, {"site": "Sr2", "mean": 2.92, "tensor": [[2.61, 0.25, 0], [-0.25, 2.61, 0], [0, 0, 3.55]]}, {"site": "Sr3", "mean": 2.51, "tensor": [[2.79, -0.11, 0], [0.11, 2.79, 0], [0, 0, 1.93]]}, {"site": "Ta", "mean": 4.84, "tensor": [[5.11, -0.01, 0], [0.01, 5.11, 0], [0, 0, 4.31]]}, {"site": "O1", "mean": -2.28, "tensor": [[-1.72, -0.33, 0], [-0.34, -2.87, 0], [0, 0, -2.24]]}, {"site": "O2", "mean": -2.2, "tensor": [[-1.76, -0.55, -0.13], [-0.54, -3.01, -0.83], [-0.16, -0.94, -1.84]]}], "infrared_active_frequencies_cm-1": [41, 93, 105, 139, 176, 186, 199, 245, 316, 333, 362, 454, 520, 651, 773], "permittivity_that_each_adds": [5.2, 0.23, 3.16, 0.65, 0.23, 0.47, 1.13, 0.26, 1.69, 0.54, 0.38, 0.04, 0.29, 0.62, 0.05], "other_optical_frequencies_cm-1": [46, 46, 53, 59, 68, 101, 110, 120, 126, 133, 154, 157, 171, 173, 179, 181, 194, 201, 209, 239, 243, 275, 315, 316, 321, 342, 352, 368, 373, 378, 383, 455, 464, 465, 543, 543, 603, 650, 658, 658, 806, 810, 814], "highest_polar_longitudinal_frequency_cm-1": 802}, "measured": ["Measured on Sr4Ta2O9 (phase not stated): static permittivity 38 (ceramic, at microwave frequency)."], "ground_state": {"method": "r²SCAN", "program": "dft", "energy_above_hull_meV_per_atom": 7, "magnetic_order": "none"}, "notes_on_the_results": {"notes": ["Of the 14.9 that the ions add to the mean permittivity, 5.20 comes from the vibration at 41 cm⁻¹ (kinetic energy 72% Sr, 17% Ta and 11% O), 3.16 from that at 105 cm⁻¹ (51% O and 46% Sr) and 1.69 from that at 316 cm⁻¹ (81% O and 18% Ta). The polar vibrations' mean frequency, weighted by what each adds and taken over inverse squares, is 66 cm⁻¹.", "The lowest optical vibration's kinetic energy is 72% Sr, 17% Ta and 11% O, and the highest one's 98% O.", "The structure's symmetry forbids piezoelectricity.", "The remaining notes are on the crystal's structure and ground state.", "The crystal's relaxation began in space group P-1 with 30 atoms in the primitive cell, and ended within 0.03 Å of the higher symmetry of space group P6_3/m.", "The crystal lies 7 meV per atom above another structure of this formula, one from Alexandria in space group P2_1/c."]}, "run_times": {"this_property": ["r²SCAN DFPT Γ-point phonons, permittivity and Born charges with their ground state (30 atoms, 24 k-points, further k-points of its own for the field's response): 2.2 min on 16 vCPUs (AMD EPYC)."]}}